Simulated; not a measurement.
{"film": "amorphous InGaZnO₄ of low density (4.75 g/cm³)", "defect": "one H in an oxygen vacancy", "series": "Single H atoms in oxygen vacancies in amorphous InGaZnO₄ of low density (4.75 g/cm³), from site to site", "method": "Plane-wave PAW DFT in our DFT code, at the one k-point (¼, ¼, ¼) and at the film's own fixed lattice. r²SCAN found the structures, with the middle of a smooth cutoff at 330 eV in the searches and then at 540 eV. HSE06, DD-PBE0 and HISS are single points at those structures, at 510 eV. DD-PBE0 has 1/ε∞ = 0.337 of exact exchange, by the film's calculated ε∞, and HISS is a double range-separated hybrid. An even number of electrons was relaxed without spin, and then tested for a lower magnetic state in r²SCAN, but in the hybrids only at saddles with a narrow gap. \"HSE06, relaxed\" is no single point, but has each structure converged again in HSE06. At each charge DFT relaxed starting structures about the site, and for a full shell that stayed there a learned potential proposed more. The lowest form at the site was taken, which needn't be the lowest in the cell. Where hops were searched, it then settled, step by step, into any lower minimum that it reaches with its electrons kept, either over less than 0.2 eV or, if that minimum is no hop away, by a way no higher than its lowest hop. Values are for the settled form unless they say otherwise. Only forms with the H on metal were searched, and a hydroxyl beside trapped electrons may lie lower. Further electrons count as the defect's if a metal within 4.2 Å of the H has a good share of them, so their trap may be a new bond beside it. Some starts at −1 moved metals or an O by 1 to 3 Å to make room for one, and how fast such a form arises is unknown. The learned potential followed up only the first round of those starts, and only where that gave a new or lower form. A formation energy has the Fermi level at the conduction edge, counts O from ½O₂ and H from ½H₂ at rest, and has Kumagai and Oba's correction for a charge's images. A level (q/q′) is the Fermi level at which those charges tie. Levels are counted from the same method's conduction edge in the perfect cell, with its atoms at rest, so a negative one is in the gap and a positive one in the band. That edge is at Γ, from a 2×2×2 mesh. Electrons that spread over more than a quarter of the atoms are the band's, and give no value. Atoms' shares and charges, lengths and harmonic wavenumbers are r²SCAN's. A free energy adds the ideal gas and three modes for each atom that comes or goes, and no other change in the film's vibrations or edges. To see whether the glass itself had relaxed, each full shell's form was undone, with any missing O put back in the best of up to 25 holes. A form one hop away wasn't, and may include such a gain. It's the end of one of the lowest few hops, and others may end lower. In, Ga and Zn count as bonded to O within 2.65, 2.35 and 2.5 Å, and to H within 2.45, 2.2 and 2.25. A bond to O is broken or made if it passes that by 0.15 Å on both sides. Coordinates are in Å from the O, the vacant site, the H or the middle of two H.", "film's_making": "The film is modelled by 8 cubic, periodic and stoichiometric cells of 168 atoms, with no surface and no hydrogen of their own. A learned potential cooled each from a melt, at 10 K/ps from 1,900 to 700 K, in a swollen box that it then released, which left it less dense, with wider voids. r²SCAN relaxed the cells to zero pressure, though a cube keeps a shear stress of about 1 GPa, and aged them: it put a vacancy (neutral, and +2) or a proton at each O, or a hydride beside each metal atom, relaxed, undid that and relaxed again, and kept any form that was over 0.04 eV lower with no O–O or metal–metal bond. A wider search can still find lower ones. A sputtered or ALD film isn't made so, and its structure may differ.", "known_errors": "At 34 sites r²SCAN's search was repeated with twice the effort and another seed. Of their 60 forms, 49 kept their energy within 0.05 eV. Seven came out lower, by up to 0.4 eV (about 30% of r²SCAN's gap), and four higher, by up to 0.75. Forms in five compositions were relaxed again in cells eight times as large, in r²SCAN at the lower cutoff and with no new search. Some bare vacancies then gave their electrons to the band, and fell by 0.4 to 1.5 eV (30% of r²SCAN's gap or more), so the small cell can hold forms that a film wouldn't. They were all three neutral ones whose filled level lay within 0.3 eV of the conduction edge, three of 13 from there to 0.7, and seven of nine at +1 within 0.6, but none of 13 deeper forms. With electrons kept at the defect, 39 levels moved by 0.05 eV (root mean square; 4% of that gap), and 81 formation energies by 0.06, but 20 others, in which more than five atoms move over 0.5 Å, by 0.18 (15%). At the same structures, 16 r²SCAN levels differed in VASP by 0.04 eV, and 40 formation energies by 0.07 (root mean squares; 3 and 5% of the gap). From each method's conduction edge, 29 levels lay on average 0.57 eV higher in r²SCAN than in the RPA with G₀W₀'s edge, and 0.40 higher in HSE06 (19 and 14% of G₀W₀'s gap). DD-PBE0's and HISS's differed from the RPA's by 2 and 5% of it (root mean squares), though their gaps are 17% wider. Those tests were made before starts that rearrange the film were added at −1. With about twice the starts, that form's energy then stayed within 0.05 eV at 11 of 16 sites, fell at two, by up to 0.7 eV (about half of r²SCAN's gap), and rose at three, by up to 0.5. In cells eight times as large, 20 forms with two electrons trapped beside one H were relaxed again too. Five of the nine whose filled level lay over r²SCAN's conduction edge or within 0.3 eV of it gave them to the band, but none of 11 deeper ones. With their electrons kept, their levels moved by 0.05 eV (root mean square; 3% of r²SCAN's gap). ", "lab_check": "We found no measured thermodynamic level or formation energy of this defect in an amorphous film, so those and their trends with composition are unchecked. In crystalline ZnO, r²SCAN makes H on an O site a shallow donor, as is observed. Five of hydrogen's harmonic wavenumbers in crystalline ZnO and In₂O₃ were 5.3% from measured ones in r²SCAN (root mean square, with the stretches' anharmonicity taken out), which just misses our bar of 5%. This defect's two were 8% low and 5% high. HSE06's gap of amorphous InGaZnO₄ is 21% under measured ones, and DD-PBE0's and HISS's are 8 to 9% over.", "cell": {"atoms": "In24 Ga24 Zn24 O96", "side_Å": 13.77, "film's_density_g/cm³": 4.75}, "site": "cell 5, site 116 (In3), an O that was chosen at random, apart from its cell's others", "that_O_in_the_perfect_film": {"its_metals_(and_how_many_O_each_has)": "In at 2.00 Å (5 O), In at 2.07 Å (6 O), In at 2.09 Å (5 O)", "Bader_charge_e": -1.29, "electron's_potential_energy_over_the_mean_at_O_eV": 0.32, "atoms_within_3.5_Å_xyz": "O 0.00 0.00 0.00; In -0.58 -0.81 1.73; In 1.06 -0.60 -1.67; In -0.37 2.01 -0.41; O 0.62 1.43 -2.25; O -2.43 -1.39 0.58; O -0.17 2.51 1.66; Zn -3.04 0.39 -0.16; O -0.52 -2.23 -2.11; O 2.94 0.47 -0.97; O -0.04 -2.81 1.54; O -2.41 2.19 -0.69; O 2.01 -2.51 -0.90; Zn 0.33 -3.30 -0.48; Zn -2.35 -2.05 -1.31"}, "cell's_gap_eV": {"r²SCAN": 1.6, "HSE06": 2.72, "DD-PBE0": 4.27, "HISS": 3.61, "HSE06, relaxed": 2.77}, "calculated_static_permittivity_in_the_correction": 8.0, "charges": [{"charge": "+1", "starting_structures": "28", "hydrogen_is": "H on metal", "hydrogen": [{"nearest_O_Å": 2.554, "its_metals": "In at 1.83 Å (4 O), In at 2.16 Å (4 O), In at 2.21 Å (5 O)", "Bader_charge_e": -0.47}], "from_the_chosen_site_Å": 0.28, "film's_change": {"furthest_move": "In by 0.55 Å", "move_over_0.5_Å": "1 In", "bonds_broken": "1 In–O", "bonds_made": "1 In–O"}, "atoms_within_3.5_Å_xyz": "H 0.00 0.00 0.00; In -0.66 -0.77 1.53; In -0.64 1.99 -0.56; In 0.91 -0.80 -1.85; O 0.33 1.18 -2.24; O -2.47 -1.30 0.34; O -0.34 2.40 1.46; O 0.10 -2.63 1.25; O 2.70 0.32 -1.13; O -0.71 -2.32 -2.27; Zn -3.32 0.36 -0.41; O 1.79 -2.65 -1.10; Zn 0.07 -3.41 -0.57", "H's_wavenumbers_cm⁻¹": [1503, 736, 553], "formation_energy_eV": {"r²SCAN": 3.26, "HSE06": 3.31, "DD-PBE0": 4.01, "HISS": 3.9, "HSE06, relaxed": 3.34}, "of_which_the_images'_correction_in_r²SCAN_eV": 0.16, "a_lower_form_one_hop_away": {"hop": "from H on metal to a hydroxyl", "barrier_in_r²SCAN_eV": 1.09, "formation_energy_eV": {"r²SCAN": 2.49, "HSE06": 2.46, "DD-PBE0": 3.2, "HISS": 3.12, "HSE06, relaxed": 2.49}}, "to_add_for_a_free_energy_eV": {"for its O, against 0.2 bar of O₂": {"100 °C": -0.38}, "for its H, against 0.05 bar of H₂": {"100 °C": 0.29, "250 °C": 0.4}, "note": "Those two gases can't be in equilibrium together. In H₂, water sets a far lower potential for O, which wasn't calculated."}}, {"charge": "0", "starting_structures": "10, of which 4 gave electrons to the conduction band", "hydrogen_is": "H on metal", "hydrogen": [{"nearest_O_Å": 2.548, "its_metals": "Zn at 1.75 Å (3 O), In at 1.98 Å (4 O), In at 2.02 Å (4 O)", "Bader_charge_e": -0.47}], "trapped_electrons": {"of_the_highest_filled_level": "In with 4 O has 21% (and gains 0.43 e), In with 5 O has 15% (and gains 0.27 e)", "closest_of_those_metals": "In–In at 3.39 Å, against 3.79 in the perfect film"}, "from_the_chosen_site_Å": 1.35, "film's_change": {"furthest_move": "O by 0.62 Å", "move_over_0.5_Å": "1 O", "bonds_broken": "2 Zn–O", "bonds_made": "1 In–O"}, "trapped_electrons'_Kohn–Sham_level_eV": {"r²SCAN": -0.17, "HSE06": -0.7, "DD-PBE0": -1.98, "HISS": -1.17, "HSE06, relaxed": -0.7}, "formation_energy_eV": {"r²SCAN": 4.46, "HSE06": 4.36, "DD-PBE0": 4.43, "HISS": 4.63, "HSE06, relaxed": 4.37}}, {"charge": "−1", "starting_structures": "68, of which 35 gave electrons to the conduction band, 4 went to another place or bonding and 1 trapped their charge elsewhere in the film", "hydrogen_is": "H on metal", "hydrogen": [{"nearest_O_Å": 2.499, "its_metals": "Zn at 1.62 Å (3 O), In at 1.93 Å (4 O), In at 2.22 Å (3 O)", "Bader_charge_e": -0.48}], "trapped_electrons": {"of_the_highest_filled_level": "In with 3 O has 21% (and gains 0.68 e), In with 5 O has 16% (and gains 0.49 e)", "closest_of_those_metals": "In–In at 2.92 Å, against 3.79 in the perfect film"}, "from_the_chosen_site_Å": 1.55, "film's_change": {"furthest_move": "O by 0.69 Å", "move_over_0.5_Å": "1 O, 1 In and 1 Zn", "bonds_broken": "2 Zn–O", "bonds_made": "1 In–O"}, "atoms_within_3.5_Å_xyz": "H 0.00 0.00 0.00; Zn -1.56 0.17 -0.40; In 0.92 1.60 -0.56; In 1.36 -1.22 1.26; O -1.04 2.03 -1.02; O -0.37 -0.65 2.44; O -0.83 -2.55 0.44; O -1.75 -0.89 -2.02; O 1.36 1.99 1.46; O 2.00 0.77 -2.15; Zn -0.88 -2.53 -1.49; O -2.92 0.13 0.97; In 2.55 -1.18 -1.41; In -2.10 -1.68 1.88", "H's_wavenumbers_cm⁻¹": [1598, 1226, 508], "trapped_electrons'_Kohn–Sham_level_eV": {"r²SCAN": -0.14, "HSE06": -0.74, "DD-PBE0": -2.01, "HISS": -1.2, "HSE06, relaxed": -0.83}, "formation_energy_eV": {"r²SCAN": 4.66, "HSE06": 4.28, "DD-PBE0": 3.76, "HISS": 4.26, "HSE06, relaxed": 4.25}, "of_which_the_images'_correction_in_r²SCAN_eV": 0.12, "to_add_for_a_free_energy_eV": {"for its O, against 0.2 bar of O₂": {"100 °C": -0.38}, "for its H, against 0.05 bar of H₂": {"100 °C": 0.32}, "note": "Those two gases can't be in equilibrium together. In H₂, water sets a far lower potential for O, which wasn't calculated."}}], "level_(+1/−1)_from_the_conduction_edge_eV": {"r²SCAN": 0.7, "HSE06": 0.49, "DD-PBE0": -0.13, "HISS": 0.18, "HSE06, relaxed": 0.46}, "that_level_with_the_lower_forms_one_hop_away_eV": {"r²SCAN": 1.08, "HSE06": 0.91, "DD-PBE0": 0.28, "HISS": 0.57, "HSE06, relaxed": 0.88}, "stable_charge_at_the_conduction_edge,_before_any_hop": {"r²SCAN": "+1", "HSE06": "+1", "DD-PBE0": "−1", "HISS": "+1", "HSE06, relaxed": "+1"}, "those_methods_agree_on_it": false, "formation_energy_of_this_site's_vacancy_with_no_H,_before_any_settling_elsewhere,_by_charge_eV": {"+2": {"r²SCAN": 4.54, "HSE06": 4.83, "DD-PBE0": 6.19, "HISS": 5.8, "HSE06, relaxed": 4.87}, "0": {"r²SCAN": 3.12, "HSE06": 2.92, "DD-PBE0": 3.08, "HISS": 3.34, "HSE06, relaxed": 2.92}}, "energy_of_filling_it_from_H₂,_for_each_H,_with_electrons_at_the_conduction_edge_eV": {"from charge 0 to +1": {"r²SCAN": 0.13, "HSE06": 0.39, "DD-PBE0": 0.93, "HISS": 0.56, "HSE06, relaxed": 0.42}, "from charge +2 to +1": {"r²SCAN": -1.28, "HSE06": -1.52, "DD-PBE0": -2.18, "HISS": -1.9, "HSE06, relaxed": -1.53}}, "notes": ["At charge 0, in r²SCAN, the highest filled level lies over the conduction edge or within 0.6 eV of it, so in a larger cell the band may take its electrons.", "At charge −1, in r²SCAN, the highest filled level lies over the conduction edge or within 0.3 eV of it, so in a larger cell the band may take its electrons.", "At charge −1, a start in which the vacancy or its H went to another place or bonding lay 0.1 eV lower in the search.", "In DD-PBE0, the other charge is the stable one after that hop."], "note_on_the_runs": "A run of rough relaxations has up to four, with the time of all and the steps of the longest.", "run_times": ["rough r²SCAN relaxations of a search, in our DFT code, 14 runs (168 atoms): 52 to 353 s each on 8 vCPUs (AMD EPYC).", "relaxations with a learned potential, and not DFT, 2 runs (168 atoms): 4 to 7 s each on one shared H100.", "rough r²SCAN relaxations of a search, in our DFT code, 27 runs (168 atoms): 163 to 2,596 s each on 4 vCPUs (AMD EPYC, Intel Xeon).", "r²SCAN relaxation and single point, in our DFT code, 4 runs (168 atoms): 302 to 554 s each on 8 vCPUs (AMD EPYC, Intel Xeon).", "single points in HSE06, DD-PBE0, HISS, with the search for lower states, in our DFT code, 2 runs (168 atoms): 44 to 49 s each on one H200.", "HSE06 relaxation and single point, in our DFT code, 2 runs (168 atoms): 25 to 31 s each on one H200.", "r²SCAN force constants by finite differences, in our DFT code, 3 runs (168 atoms): 190 to 617 s each on 8 vCPUs (AMD EPYC, Intel Xeon).", "single points in HSE06, DD-PBE0, HISS, with the search for lower states, in our DFT code, 2 runs (168 atoms): 47 to 178 s each on one H100.", "HSE06 relaxation and single point, in our DFT code, 2 runs (168 atoms): 30 to 71 s each on one H100.", "the molecule O₂ in each method, in our DFT code (2 atoms): 75 s on one H200.", "the molecule H₂ in each method, in our DFT code (2 atoms): 55 s on one H200.", "single points in r²SCAN, HSE06, DD-PBE0, HISS, with the search for lower states, in our DFT code (168 atoms): 198 s on one H200.", "single points in HSE06, with the search for lower states, in our DFT code (168 atoms): 40 s on one H200."]}